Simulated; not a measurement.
{"formula": "CuMn2GeS4", "space_group": "I-42m", "property": "a calculation that gave no result", "of": {"calculation": "magnetocrystalline anisotropy", "settings": {"functional": "r2SCAN", "self-consistent": false}}, "method": {"name": "magnetocrystalline anisotropy, for the crystal as relaxed in r²SCAN", "program": "dft"}, "notes": ["The remaining notes are on the crystal's structure and ground state.", "r²SCAN can give a metal moments that are too large, or that the real one lacks, and can choose the wrong order."], "caution": "The crystal's structure or ground state is in some doubt; see the notes after the results.", "structure": {"cell": {"a": 5.459, "c": 11.101}, "sites": [["Cu", "2a", 0, 0, 0], ["Mn", "4d", 0, 0.5, 0.25], ["Ge", "2b", 0, 0, 0.5], ["S", "8i", 0.2435, 0.2435, 0.1219]], "relaxed_in": "r²SCAN", "starting_structure": "a calculated one from the Open Quantum Materials Database"}, "ground_state": {"method": "r²SCAN", "program": "dft", "energy_above_hull_meV_per_atom": 105, "magnetic_order": "ferromagnetic", "kind_of_order_is_decided_in_this_method": false}, "notes_on_the_results": {"notes": ["The anisotropy is not settled, since the spins' response to spin–orbit coupling comes out unstable. An unstable response may be the method's fault, or the calculated collinear order may be no minimum.", "The remaining notes are on the crystal's structure and ground state.", "The magnetic order is undecided, since the lowest states are too close to rank with confidence.", "The ground state's bands, in r²SCAN, touch or overlap only slightly, and that functional can close a real gap."]}, "run_times": {"this_calculation": ["r²SCAN single point with force-theorem magnetic anisotropy, stopped by an error, 3 runs (8 atoms, 245 k-points, spin-polarised): 28 to 45 s each on 16 vCPUs (AMD EPYC), summing to 1.8 min."]}}